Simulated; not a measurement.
{"formula": "AgCdInS3", "space_group": "Cm", "property": "dielectric response", "method": {"name": "r²SCAN perturbation theory for the field, and r²SCAN+rVV10 finite displacements for the vibrations, at 0 K", "program": "dft"}, "notes": ["In our tests on crystals that have gaps under 1.5 eV and no Pb or Bi, the electronic permittivity was up to 40% off.", "The indices and the reflectance, at normal incidence, hold well below the gap and above the vibrations, and the polarisability is by Clausius and Mossotti's relation. A single permittivity is a mean over directions, and the single index and the reflectance follow from the mean electronic permittivity. The principal indices are listed lowest first, and the birefringence is their spread.", "Tensors have x along a and y in the plane of a and b, and a Born tensor is that of the atom at its site's listed position, with a row for each direction of the field. An element's sites are numbered in the structure's order.", "The listed frequencies are harmonic, at Γ and transverse, with each degenerate set given once. Stability away from Γ wasn't calculated.", "The static permittivity is for a cell that keeps its shape, so it leaves out any part from a piezoelectric strain.", "The remaining notes are on the crystal's structure and ground state.", "r²SCAN+rVV10 puts Cu's and Ag's filled d levels too high, so such a compound's gap is typically 0.6 to 1.1 eV too narrow, and can close."], "caution": "Some of these results are doubtful; see the notes after them.", "structure": {"cell": {"a": 13.647, "b": 4.076, "c": 5.87, "beta": 115.59}, "sites": [["Ag", "2a", 0, 0, 0], ["Cd", "2a", 0.3358, 0, 0.3373], ["In", "2a", 0.6627, 0, 0.6511], ["S", "2a", 0.167, 0, 0.9073], ["S", "2a", 0.5004, 0, 0.2547], ["S", "2a", 0.829, 0, 0.5848]], "relaxed_in": "r²SCAN+rVV10", "starting_structure": "a calculated one, made by putting other elements into a structure from the Materials Project or the Crystallography Open Database and relaxing it with the learned potential PET-OMat"}, "values": {"static_permittivity": 9.63, "electronic_permittivity": 6.39, "ionic_permittivity": 3.23, "refractive_index": 2.53, "principal_refractive_indices": [2.516, 2.531, 2.538], "birefringence": 0.022, "reflectance_below_the_gap": 0.188, "electronic_polarisability_Å3_per_formula_unit": 22.6, "static_permittivity_tensor": [[9.25, 0, 0.1], [0, 10.3, 0], [0.1, 0, 9.33]], "electronic_permittivity_tensor": [[6.34, 0, -0.02], [0, 6.44, 0], [-0.02, 0, 6.4]], "born_charges_e": [{"site": "Ag", "mean": 1.1, "tensor": [[1.06, 0, -0.04], [0, 1.12, 0], [0.02, 0, 1.12]]}, {"site": "Cd", "mean": 2.24, "tensor": [[2.31, 0, -0.2], [0, 2.16, 0], [0.13, 0, 2.24]]}, {"site": "In", "mean": 2.84, "tensor": [[2.84, 0, 0.19], [0, 3.06, 0], [0.03, 0, 2.63]]}, {"site": "S1", "mean": -2.18, "tensor": [[-1.46, 0, -0.04], [0, -2.74, 0], [-0.12, 0, -2.35]]}, {"site": "S2", "mean": -1.9, "tensor": [[-2.31, 0, -0.32], [0, -1.46, 0], [-0.37, 0, -1.93]]}, {"site": "S3", "mean": -2.09, "tensor": [[-2.44, 0, 0.41], [0, -2.13, 0], [0.31, 0, -1.71]]}], "infrared_active_frequencies_cm-1": [28, 55, 58, 68, 122, 129, 205, 225, 231, 255, 264, 278, 291, 323, 340], "permittivity_that_each_adds": [0.08, 0.01, 0.01, 0.02, 0.13, 0.05, 0.64, 0.58, 0.42, 0.43, 0.4, 0.12, 0.07, 0.14, 0.13], "other_optical_frequencies_cm-1": [], "highest_polar_longitudinal_frequency_cm-1": 356}, "ground_state": {"method": "r²SCAN+rVV10", "program": "dft", "energy_above_hull_meV_per_atom": 20, "magnetic_order": "none"}, "notes_on_the_results": {"notes": ["The least direct gap is only 0.58 eV in r²SCAN, whose gaps are usually too narrow, so the electronic permittivity and the figures that follow from it may be too large. In our tests r²SCAN's ε∞ was 7% above measurement in GaAs, but 29% in Cu₂O, whose band edge has d states.", "Of the 3.23 that the ions add to the mean permittivity, 0.64 comes from the vibration at 205 cm⁻¹ (kinetic energy 81% S and 15% Ag), 0.58 from that at 225 cm⁻¹ (80% S) and 0.43 from that at 255 cm⁻¹ (83% S and 13% Cd). The lowest vibration that adds 0.1 or more is at 122 cm⁻¹ (33% In, 31% Cd and 28% Ag), and adds 0.13. The polar vibrations' mean frequency, weighted by what each adds and taken over inverse squares, is 210 cm⁻¹. That leaves out those under 58 cm⁻¹, which together add only 0.09.", "The lowest optical vibration's kinetic energy is 57% Ag, 23% Cd and 14% S, and the highest one's 88% S and 11% In."], "on_the_method": {"known_error": "In our tests against measurements, in r²SCAN, electronic permittivities over 5, in transition metals' compounds, were typically 16% too high (12 crystals), and static ones under 20 in those compounds were 13% off (10, mostly measured at room temperature)."}}, "run_times": {"this_property": ["r²SCAN+rVV10 finite-difference Γ-point phonons with their ground state (6 atoms, 243 k-points): 4.0 min on 4 vCPUs (Intel Xeon 6975P-C).", "r²SCAN DFPT permittivity and Born charges with their ground state (6 atoms, 243 k-points, further k-points of its own for the field's response): 4.7 min on 4 vCPUs (Intel Xeon Platinum 8488C).", "Together these used 35 vCPU-minutes."]}}